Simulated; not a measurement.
{"formula": "Ca3Ir2Zn3", "space_group": "Cmcm", "property": "electric field gradients and quadrupole couplings", "method": {"name": "r²SCAN", "program": "dft", "known_error": "These runs use's own PAW data, which differ from the ground state's."}, "notes": ["The gradients are for atoms at rest. Vzz is the tensor's principal value of largest size. A coupling is the size of eQVzz/h, for the isotope's tabulated quadrupole moment Q (Stone, IAEA, INDC(NDS)-0833, 2021). A site's number counts its element's sites in the structure's order.", "Spin–orbit coupling is left out, which can move the gradients at and beside Ir. In our tests it moved some heavy elements' by next to nothing, and Bi's in Bi₂Se₃ by over half."], "caution": "Some of these results are doubtful; see the notes after them.", "structure": {"cell": {"a": 4.295, "b": 10.319, "c": 15.362}, "sites": [["Ca", "4c", 0, 0.1341, 0.25], ["Ca", "8f", 0, 0.4261, 0.1039], ["Ir", "8f", 0, 0.2805, 0.6072], ["Zn", "4c", 0, 0.8268, 0.25], ["Zn", "8f", 0, 0.1495, 0.0367]], "relaxed_in": "r²SCAN", "starting_structure": "a calculated one from the Open Quantum Materials Database"}, "values": {"sites": {"Ca1": {"Vzz_1e21_V_per_m2": 2.58, "asymmetry": 0.04, "isotope": "43Ca", "quadrupole_coupling_size_MHz": 2.54, "highest_NQR_line_MHz": 0.544}, "Ca2": {"Vzz_1e21_V_per_m2": -2.81, "asymmetry": 0.95, "isotope": "43Ca", "quadrupole_coupling_size_MHz": 2.77, "highest_NQR_line_MHz": 0.535}, "Ir": {"Vzz_1e21_V_per_m2": -10.1, "asymmetry": 0.83, "Vzz_axis": "towards a neighbouring Zn", "isotope": "191Ir", "quadrupole_coupling_size_MHz": 200, "highest_NQR_line_MHz": 111}, "Zn1": {"Vzz_1e21_V_per_m2": -10.9, "asymmetry": 0.41, "isotope": "67Zn", "quadrupole_coupling_size_MHz": 32.0, "highest_NQR_line_MHz": 9.31}, "Zn2": {"Vzz_1e21_V_per_m2": 5.73, "asymmetry": 0.54, "isotope": "67Zn", "quadrupole_coupling_size_MHz": 16.9, "highest_NQR_line_MHz": 4.82}}}, "ground_state": {"method": "r²SCAN", "program": "dft", "energy_above_hull_meV_per_atom": 48, "magnetic_order": "none"}, "notes_on_the_results": {"notes": ["By Löwdin's projections in the DFT code, Ir's d orbitals hold 8.55 electrons, and dxy + dx²−y² − (dxz + dyz)/2 − dz² is +0.04, with z along the axis of Vzz. These counts move charge from anions to cations, so they compare only between sites with like neighbours, and to about 0.03 electron. A positive imbalance makes Vzz more positive, but uneven p orbitals, which aren't counted, often outweigh it.", "The gradient at Ir is less sure than the known error says.", "At Ca1, Ca2, Zn1 and Zn2, a coarser mesh of k-points may change the gradient by up to a quarter, or by 0.04 × 10²¹ V/m² where it is small.", "Where the asymmetry is near 1, Vzz's sign and axis say little."]}, "run_times": {"this_property": ["r²SCAN single point with electric field gradients (16 atoms, 720 k-points): 1.7 min on 4 vCPUs (Intel Xeon).", "r²SCAN single point with electric field gradients on a coarser k-mesh as a check (16 atoms, 288 k-points): 42 s on 4 vCPUs (Intel Xeon).", "r²SCAN single point (16 atoms, 288 k-points): 15 s on 16 vCPUs (AMD EPYC).", "Together these used 14 vCPU-minutes."]}}